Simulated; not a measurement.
{"formula": "AgAuO2", "space_group": "C2/m", "property": "Mössbauer parameters", "of": {"nucleus": "197Au"}, "method": {"name": "r²SCAN+rVV10", "program": "dft", "known_error": "Those of linear gold(I) were 11 to 38% too small, and those of square-planar gold(III) up to 1.9 mm/s off, most of all where the measured one is near zero."}, "notes": ["Spin–orbit coupling is left out, which can move the gradients at and beside Au. In our tests it moved some heavy elements' by next to nothing, and Bi's in Bi₂Se₃ by over half.", "The remaining notes are on the crystal's structure and ground state.", "r²SCAN+rVV10 puts Cu's and Ag's filled d levels too high, so such a compound's gap is typically 0.8 to 1.5 eV too narrow, and can close."], "caution": "The crystal's structure or ground state is in some doubt; see the notes after the results.", "structure": {"cell": {"a": 13.246, "b": 3.038, "c": 6.191, "beta": 113.37}, "sites": [["Ag", "4i", 0.1276, 0, 0.0125], ["Au", "4i", 0.3708, 0, 0.4835], ["O", "4i", 0.065, 0, 0.2887], ["O", "4i", 0.1955, 0, 0.7445]], "relaxed_in": "r²SCAN+rVV10", "starting_structure": "a calculated one from the Alexandria database"}, "values": {"sites": {"Au": {"isomer_shift_mm_per_s": null, "quadrupole_splitting_mm_per_s": -1.02, "Vzz_1e21_V_per_m2": -9.49, "asymmetry": 0.25, "Vzz_axis": "along b"}}}, "ground_state": {"method": "r²SCAN+rVV10", "program": "dft", "energy_above_hull_meV_per_atom": 51, "magnetic_order": "none"}, "notes_on_the_results": {"notes": ["The parameters are for atoms at rest. Velocities are for the γ ray of 77.3 keV. The splitting has the sign of eQVzz, for the ground level's tabulated quadrupole moment Q of +547 mb (Stone, IAEA, INDC(NDS)-0833, 2021).", "At Au the isomer shift comes out as +1.31 mm/s.", "By Löwdin's projections in the DFT code, Au's d orbitals hold 9.03 electrons, and dxy + dx²−y² − (dxz + dyz)/2 − dz² is +0.38, with z along the axis of Vzz. These counts move charge from anions to cations, so they compare only between sites with like neighbours, and to about 0.03 electron. A positive imbalance makes Vzz more positive, but uneven p orbitals, which aren't counted, often outweigh it.", "The isomer shift is against a source in Pt, from the density at the nucleus by a straight line that is fitted to the measured shifts of 12 sites. It misses those by nearly a fifth of their range, so the shift isn't given as a value.", "The remaining notes are on the crystal's structure and ground state.", "The crystal lies 51 meV per atom above another structure of this formula, one from the Materials Project in space group P2_1/c."]}, "run_times": {"this_property": ["r²SCAN+rVV10 single point with electric field gradients (8 atoms, 405 k-points): 12 s on 4 vCPUs (Intel Xeon).", "r²SCAN+rVV10 single point (8 atoms, 405 k-points): 37 s on 4 vCPUs (Intel Xeon).", "Together these used 3.3 vCPU-minutes."]}}